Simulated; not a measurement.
{"formula": "MgCo2Ge2", "space_group": "I4/mmm", "property": "orbital make-up of the electronic states", "method": {"name": "r²SCAN, with Löwdin's projections of the states", "program": "our DFT code", "known_error": "In our tests on 61 crystals, our DFT code and VASP agreed within 0.05 eV on a centre and 1 point on a share nine times in ten, but another choice of orbitals often changes a share by 10 to 60% of itself, and typically moves a centre by 0.1 eV, or by 0.3 for an early metal's d and 0.7 for a metal's p."}, "notes": ["Our DFT code projects the states on free atoms' orbitals, made orthogonal by Löwdin's method, and our own script averages over energy, so counts and shares are approximate.", "A shell's centre is the mean energy of the middle 80% of its filled states, over all its element's atoms, and its marks are the means around their 10% and 90% points. Its count includes its share of the bonds, so a formally empty shell has one too.", "Energies are from the Fermi level, and states are counted down to −12 eV, or −17 for Ge 4s and Ge 4p. A shell may have gaps between its marks, so its centre is a mean and needn't be a level. Weight in a distant band can pull a mark far out, and the centre too.", "Densities of states are of both spins, and are converged to about 5%, except beside narrow peaks and in dips. Those at the Fermi level are averaged over about 0.1 eV, so beside a steep edge they take in its tail.", "The rest of the states lies in shells that aren't named, such as most elements' outer s, or in no orbital, as between the atoms. Most metals' empty p shells aren't projected on, so their neighbours' counts and shares take in part of that weight.", "The remaining notes are on the crystal's structure and ground state.", "r²SCAN puts the magnetic metals Cr, Fe and Co too low in energy beside many of their compounds, so one that has been made can seem unstable, most of all where that element is among its competing phases."], "structure": {"cell": {"a": 3.85, "c": 9.92}, "sites": [["Mg", "2a", 0, 0, 0], ["Co", "4d", 0, 0.5, 0.25], ["Ge", "4e", 0, 0, 0.3754]], "relaxed_in": "r²SCAN", "starting_structure": "a calculated one from the Alexandria database"}, "values": {"filled_shells": {"Co 3d": {"electrons_per_atom": 8.1, "centre_eV": -1.81, "lower_mark_eV": -3.7, "upper_mark_eV": -0.7}, "Ge 4s": {"electrons_per_atom": 1.5, "centre_eV": -9.47, "lower_mark_eV": -11.5, "upper_mark_eV": -4.5}, "Ge 4p": {"electrons_per_atom": 3.3, "centre_eV": -3.91, "lower_mark_eV": -7.0, "upper_mark_eV": -1.7}}, "states_at_the_fermi_level_per_eV_per_atom": 0.38, "mean_states_per_eV_per_atom_in_ranges_from_the_fermi_level": {"−1.5 to 0 eV": 1.1, "−0.3 to 0 eV": 0.44, "0 to 0.3 eV": 0.43, "0 to 1.5 eV": 0.49}, "shares_at_the_fermi_level_percent": {"Co 3d": 61, "Ge 4p": 23, "Ge 4s": 4, "the rest": 12}, "states_at_the_fermi_level_per_eV_per_atom_of_its_element": {"Co 3d": 0.58, "Ge 4s": 0.04, "Ge 4p": 0.22}}, "ground_state": {"method": "r²SCAN", "program": "our DFT code", "energy_above_hull_meV_per_atom": 84, "magnetic_order": "none"}, "notes_on_the_results": {"notes": ["Within 1.5 eV of the Fermi level the density of states, per eV and atom and averaged over about 0.1 eV, is highest (2.32) at −1.20 eV. It stays above half of that from −1.43 to −0.83 eV. Within 1.5 eV of the Fermi level it is lowest (0.38) at +0.05 eV."]}, "run_times": {"this_property": ["Our DFT code, r²SCAN single point with density of states (5 atoms, 10×10×10 k-mesh, 18×18×18 k-mesh for the density of states): 27 s on 4 vCPUs (AMD EPYC)."]}}